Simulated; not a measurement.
{"formula": "PmOCl", "space_group": "P4/nmm", "property": "effective masses", "method": {"name": "r²SCAN without spin–orbit coupling or phonons, as the bare bands' conductivity masses, averaged over each edge's carriers at 300 K", "program": "Our DFT code and BoltzTraP2 26.3.1", "known_error": "We have no test with 4f electrons in the core, and in our tests against HSE06 with spin–orbit coupling, r²SCAN's mean masses were 8% off for the electrons of 12 semiconductors and 13% off for the holes of nine, which were mostly too light."}, "notes": ["A carrier's mass is the harmonic mean over directions.", "The distance to the next band is the least at one k-point, among the states within 0.1 eV of the edge.", "Real 4f levels, which are left out, can lie within the gap, and then take the place of a band edge.", "The remaining notes are on the crystal's structure and ground state.", "Pm is calculated as trivalent, with its 4f electrons held in the core, so their moment and levels are left out. Its PAW file is pslibrary's, regenerated with an added f projector that was set by agreement with VASP.", "The gap in r²SCAN is usually too narrow, but the 4f levels that are left out, above all Pr's and Tb's, can really lie inside a wide gap, and make the real one narrower still."], "caution": "The crystal's structure or ground state is in some doubt; see the notes after the results.", "values": {"electron_mass_mₑ": 0.52, "electron_masses_by_direction_mₑ": {"in the ab plane": 0.46, "along c": 0.7}, "electron_density_of_states_mass_mₑ": 0.52, "effective_density_of_conduction_states_at_300_K_per_cm3": 9.5e+18, "conduction_bottom_at": "Γ", "distance_to_the_next_conduction_band_eV": 0.38, "hole_mass_mₑ": 2.2, "hole_masses_by_direction_mₑ": {"in the ab plane": 1.6, "along c": 6.5}, "hole_density_of_states_mass_mₑ": 10, "effective_density_of_valence_states_at_300_K_per_cm3": 8.1e+20, "valence_top_at": "Γ", "distance_to_the_next_valence_band_eV": 0.0}, "structure": {"origin_choice": 2, "cell": {"a": 4.016, "c": 6.773}, "sites": [["Pm", "2c", 0.25, 0.25, 0.1729], ["O", "2a", 0.75, 0.25, 0], ["Cl", "2c", 0.25, 0.25, 0.6284]], "relaxed_in": "r²SCAN", "starting_structure": "a calculated one from the Open Quantum Materials Database"}, "ground_state": {"method": "r²SCAN", "program": "our DFT code", "energy_above_hull_meV_per_atom": 0, "magnetic_order_without_4f_moments": "none"}, "notes_on_the_results": {"notes": ["Two bands meet at the valence top, to within 5 meV.", "The remaining notes are on the crystal's structure and ground state.", "Learned potentials relaxed some other structures of this formula and put them higher, and DFT didn't calculate them, so one may still be lower."]}, "run_times": {"this_property": ["Our DFT code, r²SCAN single point with band energies, 7 runs (6 atoms, 96 k-points): from 6 s (bands at 1 k-point) to 19 s (bands at 320 k-points) on 4 vCPUs (Intel Xeon), summing to 88 s.", "BoltzTraP2, band interpolation and Boltzmann transport (6 atoms, 5 bands, 678 irreducible k-points): 33 s on 4 vCPUs (Intel Xeon).", "Together these used 8.1 vCPU-minutes."]}}